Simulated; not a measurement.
{"formula": "La2AgSb", "space_group": "P4/mmm", "property": "orbital make-up of the electronic states", "method": {"name": "r²SCAN+rVV10, with Löwdin's projections of the states", "program": "our DFT code", "known_error": "In our tests on 61 crystals, our DFT code and VASP agreed within 0.05 eV on a centre and 1 point on a share nine times in ten, but another choice of orbitals often changes a share by 10 to 60% of itself, and typically moves a centre by 0.1 eV, or by 0.3 for an early metal's d and 0.7 for a metal's p."}, "notes": ["Our DFT code projects the states on free atoms' orbitals, made orthogonal by Löwdin's method, and our own script averages over energy, so counts and shares are approximate.", "A shell's centre is the mean energy of the middle 80% of its filled states, over all its element's atoms, and its marks are the means around their 10% and 90% points. Its count includes its share of the bonds, so a formally empty shell has one too.", "Energies are from the Fermi level, and states are counted down to −12 eV, or −17 for La 5d, Sb 5s and Sb 5p. A shell may have gaps between its marks, so its centre is a mean and needn't be a level. Weight in a distant band can pull a mark far out, and the centre too.", "Densities of states are of both spins, and are converged to about 5%, except beside narrow peaks and in dips. Those at the Fermi level are averaged over about 0.1 eV, so beside a steep edge they take in its tail.", "The rest of the states lies in shells that aren't named, such as most elements' outer s, or in no orbital, as between the atoms. Most metals' empty p shells aren't projected on, so their neighbours' counts and shares take in part of that weight.", "The d shell of La is wide enough to take in part of the neighbours' states, so its weight in the filled states and at the Fermi level can be too high.", "The f shell of La is empty in the free atom, so its count is mixed in from other states, and its weight in the filled states and at the Fermi level depends much on the projection.", "These states are calculated without spin–orbit coupling, which would split Sb 5p."], "caution": "The crystal's structure or ground state is in some doubt; see the notes after the results.", "structure": {"cell": {"a": 5.294, "c": 4.111}, "sites": [["La", "2e", 0, 0.5, 0.5], ["Ag", "1a", 0, 0, 0], ["Sb", "1c", 0.5, 0.5, 0]], "relaxed_in": "r²SCAN+rVV10", "starting_structure": "a calculated one from the Alexandria database"}, "values": {"filled_shells": {"La 5d": {"electrons_per_atom": 2.2, "centre_eV": -2.09, "lower_mark_eV": null, "upper_mark_eV": -0.2}, "La 4f": {"electrons_per_atom": 0.2, "centre_eV": -1.62, "lower_mark_eV": -4.6, "upper_mark_eV": -0.2}, "Ag 4d": {"electrons_per_atom": 9.8, "centre_eV": -5.02, "lower_mark_eV": -5.2, "upper_mark_eV": -4.7}, "Sb 5s": {"electrons_per_atom": 1.5, "centre_eV": -9.39, "lower_mark_eV": -9.7, "upper_mark_eV": -8.0}, "Sb 5p": {"electrons_per_atom": 3.6, "centre_eV": -2.59, "lower_mark_eV": -4.0, "upper_mark_eV": -1.3}}, "states_at_the_fermi_level_per_eV_per_atom": 0.68, "mean_states_per_eV_per_atom_in_ranges_from_the_fermi_level": {"−1.5 to 0 eV": 0.53, "−0.3 to 0 eV": 0.6, "0 to 0.3 eV": 0.75, "0 to 1.5 eV": 1.15}, "shares_at_the_fermi_level_percent": {"La 5d": 72, "La 4f": 7, "Sb 5p": 5, "Ag 4d": 2, "the rest": 13}, "states_at_the_fermi_level_per_eV_per_atom_of_its_element": {"La 5d": 0.98, "La 4f": 0.1, "Ag 4d": 0.047, "Sb 5s": 0.01, "Sb 5p": 0.14}}, "ground_state": {"method": "r²SCAN+rVV10", "program": "our DFT code", "energy_above_hull_meV_per_atom": 111, "magnetic_order": "ferromagnetic", "kind_of_order_is_decided_in_this_method": false}, "notes_on_the_results": {"notes": ["Part of La 5d lies far down, among the s bands, which pull its lower mark down to −5.9 eV, so that isn't given as a value.", "Within 1.5 eV of the Fermi level the density of states, per eV and atom and averaged over about 0.1 eV, is highest (2.54) at the upper end of that range. Within 1.5 eV of the Fermi level it is lowest (0.30) at −0.95 eV.", "The remaining notes are on the crystal's structure and ground state.", "The magnetic order is undecided, since the lowest states are too close to rank with confidence. DFT often gives a metal weak moments that the real one lacks, so this one's may not be real."]}, "run_times": {"this_property": ["Our DFT code, r²SCAN+rVV10 single point with density of states (4 atoms, 441 k-points, 2,704-point k-mesh for the density of states, spin-polarised): 38 s on 16 vCPUs (Intel Xeon)."]}}